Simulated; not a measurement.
{"material": "amorphous Al₀.₅Si₀.₅O₀.₇N₀.₇ on GaN", "family": "amorphous insulators on GaN and silicon carbide", "design": {"channel": "GaN", "host": "Al", "guest": "Si", "share": 0.5, "nitrogen": 0.5}, "what": "one cell of amorphous Al₀.₅Si₀.₅O₀.₇N₀.₇", "formula": "Al26N36O37Si26", "method": "Quenched from the melt with the learned potential PET-MAD, which also gave the vibrations, and relaxed with its cell in r²SCAN (our DFT code). The gap with vibrations is from one snapshot, so its difference from the gap at rest is noisy. A gap is at Γ. It passes over one filled level for every 20 anions, and up to as many empty ones that are spread over fewer than ten atoms. The optical permittivity is from r²SCAN in VASP.", "check_against_measurements": {"summary": "Barriers for holes were compared with 18 photoemission values from three groups, mostly of simple oxides on GaN. A change of insulator within one group's values was 0.63 eV off, against 1.03 eV for predicting no change, but among the metal oxides alone it was hardly better than predicting no change. Barriers for electrons failed the same check (1.6 eV off, no better than no change), and oxynitrides, the interface's own dipole and the other properties are unchecked.", "properties": {"barrier for holes": {"bar": "missed, with an error in a change of 0.63 eV, where 0.5 was allowed and predicting no change gives 1.03", "least_change_taken_as_resolved": "0.65 eV"}}, "failed": {"barrier for electrons": "an error in a change of 1.63 eV, against a bar of 0.50 and 1.60 for predicting no change"}}, "known_limit": "Against 12 measured cases on GaN and SiC, ten of this method's conduction edges were within about 0.8 eV, as often high as low. MgO's was about 3 eV too low, and that of an oxide of Al and Ti 1.5 eV too high. So a change in the barrier for electrons between insulators was no better than predicting none.", "caveats": ["By our own rule, a cell is partly crystallised if its cations' strongest Bragg peak is over half a perfect crystal's. Glassy ones have 0.15 to 0.4 of it, and some lie between.", "The hybrid's gaps of these glasses can miss those of real films by about 2 eV either way. Silica's is 9.9 eV against a measured 8.9 (Afanas'ev and Stesmans, 2000), and MgO's barriers on GaN are 2.3 eV for holes and 0.1 for electrons, against a measured 1.2 and 2.8 (Supardan and colleagues, 2019)."], "quench_ps": 14.1, "partly_crystallised": false, "density_g_cm3": 2.743, "optical_permittivity_zz": 3.159, "gap_ev": {"r2scan": 3.879, "hse06": 4.787, "dielectric_dependent_pbe0": 6.129, "dielectric_dependent_pbe0_with_vibrations": 5.808}, "cations": {"Al": {"anions_around": 4.231, "median_bond_angstrom": 1.869}, "Si": {"anions_around": 3.962, "median_bond_angstrom": 1.693}}, "largest_force_left_ev_angstrom": 0.015, "structure_from_learned_potential": {"lattice_angstrom": [[11.583, 0.0, 0.0], [0.0, 11.583, 0.0], [0.0, 0.0, 11.583]], "sites_fractional": [["N", 0.1547, 0.7596, 0.0467], ["O", 0.4018, 0.2153, 0.5143], ["O", 0.0389, 0.0279, 0.6605], ["O", 0.393, 0.6198, 0.567], ["Al", 0.1498, 0.081, 0.3352], ["Si", 0.9957, 0.1269, 0.7561], ["Al", 0.3548, 0.0837, 0.1577], ["Al", 0.7622, 0.2242, 0.1519], ["O", 0.508, 0.3394, 0.3581], ["O", 0.0143, 0.7884, 0.5837], ["Si", 0.6289, 0.7571, 0.6825], ["Si", 0.5688, 0.5551, 0.8217], ["Si", 0.6603, 0.7547, 0.2253], ["N", 0.5961, 0.6152, 0.6878], ["O", 0.0652, 0.4082, 0.3306], ["O", 0.4467, 0.4886, 0.7651], ["O", 0.1523, 0.5786, 0.2133], ["Al", 0.0826, 0.8814, 0.6729], ["Al", 0.3267, 0.6411, 0.4327], ["Al", 0.9339, 0.3991, 0.082], ["O", 0.8116, 0.47, 0.0124], ["Si", 0.683, 0.4157, 0.9827], ["Al", 0.5269, 0.589, 0.0632], ["Al", 0.7588, 0.1627, 0.4283], ["N", 0.2503, 0.4144, 0.9428], ["Al", 0.0627, 0.6489, 0.1094], ["Si", 0.0432, 0.5512, 0.7435], ["Al", 0.4199, 0.8784, 0.2772], ["N", 0.7708, 0.8042, 0.7107], ["O", 0.0314, 0.0364, 0.4238], ["N", 0.2832, 0.3744, 0.4189], ["N", 0.3307, 0.9086, 0.1403], ["O", 0.8803, 0.0296, 0.2535], ["Al", 0.543, 0.269, 0.0259], ["O", 0.9325, 0.837, 0.3551], ["Si", 0.2686, 0.291, 0.5358], ["N", 0.425, 0.271, 0.9121], ["N", 0.0565, 0.4179, 0.8069], ["Al", 0.3425, 0.3773, 0.8164], ["Si", 0.8228, 0.978, 0.136], ["O", 0.7344, 0.2064, 0.7614], ["N", 0.8173, 0.0167, 0.4799], ["N", 0.2529, 0.869, 0.6495], ["Al", 0.1475, 0.7578, 0.8855], ["Al", 0.8873, 0.5797, 0.9424], ["Si", 0.3549, 0.8495, 0.7583], ["Si", 0.9714, 0.2954, 0.304], ["O", 0.1201, 0.0072, 0.2042], ["Si", 0.9819, 0.9651, 0.9243], ["O", 0.9111, 0.2346, 0.4211], ["N", 0.9937, 0.24, 0.6605], ["O", 0.2905, 0.1543, 0.297], ["N", 0.9612, 0.6108, 0.3807], ["N", 0.2552, 0.1662, 0.0576], ["O", 0.5086, 0.418, 0.5661], ["O", 0.7486, 0.7112, 0.3271], ["N", 0.556, 0.434, 0.052], ["O", 0.0453, 0.3061, 0.022], ["Si", 0.3067, 0.8968, 0.5153], ["O", 0.3785, 0.6419, 0.0865], ["Si", 0.641, 0.1685, 0.6678], ["Al", 0.2283, 0.1029, 0.9116], ["Si", 0.5273, 0.3004, 0.4926], ["O", 0.4268, 0.9783, 0.5401], ["N", 0.3012, 0.806, 0.8801], ["O", 0.6249, 0.8301, 0.5541], ["N", 0.7053, 0.273, 0.0038], ["Al", 0.0164, 0.1555, 0.5276], ["O", 0.5379, 0.6436, 0.9196], ["O", 0.251, 0.9982, 0.4353], ["N", 0.8738, 0.3245, 0.2021], ["N", 0.2497, 0.3297, 0.6786], ["N", 0.7394, 0.8571, 0.148], ["O", 0.1385, 0.6367, 0.7976], ["Si", 0.0898, 0.5519, 0.345], ["N", 0.0832, 0.2125, 0.2548], ["N", 0.905, 0.075, 0.8581], ["N", 0.3152, 0.3852, 0.1926], ["Al", 0.7418, 0.144, 0.9038], ["Al", 0.323, 0.7767, 0.0359], ["O", 0.1645, 0.2004, 0.4957], ["N", 0.6443, 0.0235, 0.6487], ["Al", 0.3774, 0.0936, 0.4171], ["N", 0.647, 0.2274, 0.5286], ["O", 0.5072, 0.1918, 0.7145], ["N", 0.9199, 0.9123, 0.0453], ["N", 0.6889, 0.1693, 0.2837], ["Si", 0.391, 0.4176, 0.3271], ["Al", 0.1637, 0.912, 0.0987], ["Al", 0.7585, 0.9271, 0.5939], ["O", 0.7775, 0.0908, 0.0678], ["Si", 0.8883, 0.7093, 0.3064], ["Al", 0.3184, 0.3122, 0.0441], ["Al", 0.2078, 0.3073, 0.2927], ["Al", 0.1055, 0.1454, 0.1078], ["N", 0.8245, 0.7224, 0.9404], ["N", 0.4746, 0.0261, 0.3149], ["N", 0.1142, 0.011, 0.9749], ["Si", 0.8755, 0.7588, 0.8065], ["Al", 0.3053, 0.5502, 0.1863], ["O", 0.3565, 0.0578, 0.8358], ["N", 0.4895, 0.1678, 0.1334], ["Si", 0.9124, 0.9711, 0.3789], ["N", 0.9206, 0.6962, 0.1611], ["N", 0.0229, 0.5246, 0.015], ["O", 0.6707, 0.4643, 0.8488], ["Si", 0.1089, 0.3051, 0.7269], ["N", 0.1749, 0.6186, 0.4401], ["Al", 0.0411, 0.6588, 0.5163], ["Si", 0.1071, 0.4184, 0.9465], ["O", 0.3479, 0.8037, 0.4154], ["O", 0.9175, 0.6131, 0.7903], ["Si", 0.4704, 0.1455, 0.8435], ["Si", 0.5609, 0.1208, 0.2476], ["O", 0.0279, 0.5411, 0.6101], ["O", 0.586, 0.0972, 0.906], ["Si", 0.481, 0.5387, 0.6285], ["Si", 0.5389, 0.936, 0.6135], ["Si", 0.8462, 0.7848, 0.0691], ["O", 0.6389, 0.6514, 0.1363], ["N", 0.0085, 0.8441, 0.8241], ["O", 0.5401, 0.797, 0.2741], ["O", 0.1255, 0.1841, 0.8178], ["N", 0.4954, 0.8409, 0.7186], ["N", 0.3959, 0.562, 0.3153]]}, "structure_after_r2scan": {"lattice_angstrom": [[11.165, -0.299, -0.21], [-0.299, 11.596, 0.09], [-0.21, 0.09, 11.833]], "sites_fractional": [["N", 0.1462, 0.7656, 0.0434], ["O", 0.4107, 0.2214, 0.513], ["O", 0.0348, 0.0254, 0.659], ["O", 0.3885, 0.6055, 0.5779], ["Al", 0.1519, 0.0866, 0.3367], ["Si", 0.9966, 0.1249, 0.7501], ["Al", 0.3393, 0.0812, 0.1636], ["Al", 0.7582, 0.2162, 0.1489], ["O", 0.5228, 0.3643, 0.3661], ["O", 0.9996, 0.7885, 0.5837], ["Si", 0.6263, 0.7589, 0.6869], ["Si", 0.5669, 0.5552, 0.826], ["Si", 0.6495, 0.7526, 0.21], ["N", 0.6002, 0.6143, 0.6969], ["O", 0.0554, 0.4175, 0.3417], ["O", 0.4497, 0.4727, 0.7667], ["O", 0.1444, 0.5879, 0.2219], ["Al", 0.0811, 0.8791, 0.6723], ["Al", 0.3252, 0.6483, 0.4489], ["Al", 0.9304, 0.3979, 0.083], ["O", 0.7941, 0.4659, 0.0311], ["Si", 0.6566, 0.4042, 0.9933], ["Al", 0.5044, 0.5864, 0.052], ["Al", 0.7617, 0.1599, 0.4245], ["N", 0.2583, 0.4036, 0.9412], ["Al", 0.0583, 0.6471, 0.1065], ["Si", 0.0364, 0.5524, 0.7461], ["Al", 0.4126, 0.878, 0.2877], ["N", 0.7741, 0.8077, 0.7154], ["O", 0.0315, 0.0358, 0.4191], ["N", 0.2913, 0.3812, 0.4237], ["N", 0.3175, 0.9113, 0.1532], ["O", 0.8772, 0.0242, 0.2468], ["Al", 0.5348, 0.1886, 0.9968], ["O", 0.9335, 0.8366, 0.3479], ["Si", 0.2748, 0.2936, 0.5355], ["N", 0.3965, 0.2164, 0.884], ["N", 0.0553, 0.4167, 0.8044], ["Al", 0.3406, 0.3608, 0.8146], ["Si", 0.828, 0.9742, 0.1256], ["O", 0.7482, 0.2174, 0.7638], ["N", 0.815, 0.0118, 0.4719], ["N", 0.2488, 0.865, 0.6516], ["Al", 0.1513, 0.761, 0.8859], ["Al", 0.8686, 0.5674, 0.9387], ["Si", 0.3604, 0.8702, 0.7673], ["Si", 0.9745, 0.2997, 0.3063], ["O", 0.1251, 0.0261, 0.198], ["Si", 0.9927, 0.9688, 0.9212], ["O", 0.9151, 0.2313, 0.4181], ["N", 0.991, 0.2344, 0.6523], ["O", 0.3036, 0.1585, 0.3041], ["N", 0.9457, 0.6105, 0.3827], ["N", 0.2667, 0.1975, 0.0758], ["O", 0.526, 0.4174, 0.5748], ["O", 0.7369, 0.7141, 0.3155], ["N", 0.5147, 0.4239, 0.0374], ["O", 0.0406, 0.3027, 0.0234], ["Si", 0.3032, 0.8982, 0.523], ["O", 0.366, 0.6479, 0.0911], ["Si", 0.6615, 0.1735, 0.6603], ["Al", 0.2367, 0.1478, 0.9281], ["Si", 0.542, 0.3092, 0.493], ["O", 0.4295, 0.985, 0.5503], ["N", 0.3087, 0.816, 0.8876], ["O", 0.626, 0.8323, 0.5573], ["N", 0.6874, 0.2635, 0.0043], ["Al", 0.0165, 0.1489, 0.5246], ["O", 0.5258, 0.6417, 0.9153], ["O", 0.2506, 0.9965, 0.436], ["N", 0.8745, 0.3191, 0.2003], ["N", 0.2505, 0.3322, 0.673], ["N", 0.7372, 0.8517, 0.1302], ["O", 0.1365, 0.6406, 0.8008], ["Si", 0.0791, 0.5587, 0.3512], ["N", 0.0898, 0.2235, 0.2608], ["N", 0.9061, 0.0712, 0.853], ["N", 0.3242, 0.4089, 0.2074], ["Al", 0.7558, 0.1442, 0.8977], ["Al", 0.3184, 0.79, 0.0429], ["O", 0.1698, 0.1965, 0.4948], ["N", 0.662, 0.0279, 0.6492], ["Al", 0.3865, 0.0927, 0.427], ["N", 0.6633, 0.2329, 0.5243], ["O", 0.5234, 0.1951, 0.6993], ["N", 0.9328, 0.9122, 0.0441], ["N", 0.6918, 0.1641, 0.2809], ["Si", 0.4022, 0.4412, 0.3414], ["Al", 0.1482, 0.9186, 0.0984], ["Al", 0.7694, 0.9247, 0.5947], ["O", 0.7864, 0.0905, 0.0588], ["Si", 0.8812, 0.7081, 0.3016], ["Al", 0.3513, 0.3503, 0.0655], ["Al", 0.2297, 0.3064, 0.2948], ["Al", 0.1082, 0.1696, 0.1133], ["N", 0.8256, 0.716, 0.9394], ["N", 0.4821, 0.0185, 0.3364], ["N", 0.1285, 0.0271, 0.9733], ["Si", 0.8773, 0.7565, 0.8093], ["Al", 0.3033, 0.5706, 0.2073], ["O", 0.38, 0.0147, 0.7788], ["N", 0.495, 0.1224, 0.1271], ["Si", 0.9071, 0.9674, 0.3727], ["N", 0.9167, 0.6928, 0.161], ["N", 0.0199, 0.5188, 0.0096], ["O", 0.6687, 0.4676, 0.8656], ["Si", 0.1053, 0.3107, 0.7198], ["N", 0.167, 0.6282, 0.4469], ["Al", 0.0286, 0.6601, 0.5188], ["Si", 0.1088, 0.4149, 0.9438], ["O", 0.3517, 0.8079, 0.4287], ["O", 0.9082, 0.6081, 0.7925], ["Si", 0.471, 0.1228, 0.8044], ["Si", 0.564, 0.0976, 0.2494], ["O", 0.0176, 0.5435, 0.6148], ["O", 0.586, 0.0896, 0.8914], ["Si", 0.4851, 0.5302, 0.6349], ["Si", 0.5469, 0.9371, 0.6177], ["Si", 0.8485, 0.7803, 0.0645], ["O", 0.6232, 0.6419, 0.1318], ["N", 0.0137, 0.8469, 0.8251], ["O", 0.5303, 0.8048, 0.2485], ["O", 0.1265, 0.1937, 0.8155], ["N", 0.501, 0.8384, 0.719], ["N", 0.4007, 0.5854, 0.3335]]}, "run_times": ["r²SCAN and HSE06 on the channel's crystal in our DFT code (4 atoms): 11 s on 16 vCPUs (Intel Xeon).", "melt, quench and vibrations of the glass with PET-MAD, 6 runs (125 atoms): 3,149 to 3,242 s each on 4 vCPUs (AMD EPYC).", "r²SCAN relaxation of the glass in our DFT code, 6 runs (125 atoms): 119 to 479 s each on 16 vCPUs (AMD EPYC).", "levels of the glass in our DFT code, once with HSE06 and twice with dielectric-dependent PBE0, 6 runs (125 atoms): 176 to 347 s each on 16 vCPUs (AMD EPYC, Intel Xeon).", "melt and quench of the insulator on the channel with PET-MAD, 10 runs (314 atoms): 801 to 1,731 s each on 16 vCPUs (AMD EPYC, Intel Xeon).", "r²SCAN relaxation of the stack in our DFT code, 10 runs (404 atoms): 348 to 858 s each on 16 vCPUs (AMD EPYC)."]}